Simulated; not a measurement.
{"formula": "BaAu2BiP", "space_group": "P2_1/m", "property": "plasma frequency and Fermi velocity", "method": {"name": "r²SCAN+rVV10", "program": "The DFT code and BoltzTraP2 26.3.1", "known_error": "In our tests on 28 metals, its plasma frequencies missed the measured ones by 13% in the median and were mostly too high, most of all in the magnets Fe and FeSn, at 1.7 and 2.6 times the measured."}, "notes": ["BoltzTraP2 interpolated the bands from 12814 irreducible k-points. The sums over the Fermi surface are at 300 K, without spin–orbit coupling. The plasma frequency is Drude's, unscreened. All electrons are taken to have one mean free path λ, which isn't calculated. Correlations that make electrons heavier are left out."], "caution": "The crystal's structure or ground state is in some doubt; see the notes after the results.", "structure": {"cell": {"a": 5.384, "b": 4.32, "c": 11.142, "beta": 92.5}, "sites": [["Ba", "2e", 0.1456, 0.25, 0.2828], ["Au", "2e", 0.4155, 0.25, 0.8195], ["Au", "2e", 0.6413, 0.25, 0.4577], ["Bi", "2e", 0.7663, 0.25, 1.0121], ["P", "2e", 0.24, 0.25, 0.6195]], "relaxed_in": "r²SCAN+rVV10", "starting_structure": "a calculated one from the Open Quantum Materials Database"}, "values": {"plasma_frequency_eV": 3.76, "rms_fermi_velocity_1e5_m_per_s": 8.89, "resistivity_times_mean_free_path_1e-16_ohm_m2": 32.9, "lowest_plasma_frequency_eV": 0.79, "highest_plasma_frequency_eV": 4.69, "resistivity_times_mean_free_path_along_best_axis_1e-16_ohm_m2": 20.8, "resistivity_times_mean_free_path_along_worst_axis_1e-16_ohm_m2": 505}, "ground_state": {"method": "r²SCAN+rVV10", "program": "dft", "energy_above_hull_meV_per_atom": 25, "magnetic_order": "none"}, "notes_on_the_results": {"notes": ["The plasma frequency is 4.69 eV along b, 4.45 along a and 0.79 normal to the ab plane, with a root mean square of 3.76. On their own k-mesh, these sums have 0.18 states per eV and atom at the Fermi level.", "The resistivity times λ is 20.8 × 10⁻¹⁶ Ω m² along b, 24.4 along a and 505 normal to the ab plane, with a harmonic mean of 32.9.", "The remaining notes are on the crystal's structure and ground state.", "The crystal's relaxation moved far from the starting structure."]}, "run_times": {"this_property": ["r²SCAN+rVV10 single point with band energies, 24 runs (10 atoms, 180 k-points): from 14 s (bands at 222 k-points) to 71 s (bands at 1,281 k-points) on 16 vCPUs (AMD EPYC), summing to 13 min.", "BoltzTraP2, band interpolation and Boltzmann transport, 4 runs (10 atoms, 5 bands): from 4 s (86 irreducible k-points) to 12 s (1,606 irreducible k-points) on 4 vCPUs (AMD EPYC), summing to 27 s.", "BoltzTraP2, band interpolation and Boltzmann transport, 2 runs (10 atoms, 5 bands): 56 s (4,515 irreducible k-points) and 8.2 min (12,814 irreducible k-points) on 32 vCPUs.", "Together these used 8.4 vCPU-hours."]}}